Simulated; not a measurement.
{"series": "On HfF₄(100), AlL₃ hands one L to one Hf atom, and leaves with one of the surface's halogen atoms", "what_changes": "the ligand L", "about": "These values are gathered from the members' own records, and the series may have further members that aren't given here. A pair of members is compared in the methods that have both. The methods disagree on it if two put it in opposite orders, each by more than any stated margin, and it's otherwise too close to tell if one is within that margin. Signs are counted likewise. A percentage is null where the mean size is within the margin. Agreement between methods doesn't show that they're right.", "quantities": [{"quantity": "the barrier from the lowest earlier minimum on the surface to the saddle, in eV", "methods_and_checks": ["A model of a step in thermal atomic layer etching. Materials and reagents are varied systematically, so this pair needn't be a known or workable etch. A star marks what is bound to the surface. Each gas is the one written molecule, though some would condense or form dimers, as those of Al and Ga do strongly. Plane-wave PAW DFT on slabs in the DFT code, with no zero-point terms. A learned potential proposed the structures, r²SCAN+rVV10 converged them, and any other method is a single point on those. This sort missed our check against the temperatures at which chlorosilanes begin to exchange Cl for F on fluoride powders, which tests only an order. Over 14 cases, the path's highest point over the free reagent in r²SCAN+rVV10 put 16 of 22 like pairs (73%) in the measured order, where the mark was 75% and chance gives 50%. No other reagent or sort of surface was tested. Si(CH₃)₄, which doesn't react, lay above SiCl₄ on 5 of the 5 fluorides that have both values, where the mark was 5 of 6. No single step's measured barrier was found. RPBE has no dispersion term, so can put a state that dispersion binds, as it does a large adsorbed molecule, far too high. The methods' agreement is therefore also counted without it. A search with twice the effort and another seed led DFT to a highest saddle or a product over 0.1 eV lower in 8 of 28 repeated cases (by up to 1.19 eV), and to another sort of outcome in 3. On bare oxides alone, it found a lower one in 4 of 7. "], "members": [{"member": "CH₃", "note": "F* + Al(CH₃)₃ → CH₃* + AlF(CH₃)₂. Al goes to a terminal F of the same Hf atom. The Al–F bond is already made at the path's start, and its forming may have a barrier. In r²SCAN+rVV10 this path's own products lie 1.5 eV above the saddle.", "r²SCAN+rVV10": 0.18, "HSE06-D3(BJ)": 0.18, "rev-vdW-DF2": 0.16, "RPBE": 0.21, "ωB97M-V": 0.11}, {"member": "Cl", "note": "F* + AlCl₃ → Cl* + AlFCl₂. Al goes to a terminal F of the same Hf atom. In r²SCAN+rVV10 this path's own products lie 1.5 eV above the saddle.", "r²SCAN+rVV10": 0.33, "HSE06-D3(BJ)": 0.33, "rev-vdW-DF2": 0.34, "RPBE": 0.34, "ωB97M-V": 0.34}, {"member": "C₂H₅", "note": "F* + Al(C₂H₅)₃ → C₂H₅* + AlF(C₂H₅)₂. Al goes to a terminal F of the same Hf atom. The Al–F bond is already made at the path's start, and its forming may have a barrier. In r²SCAN+rVV10 this path's own products lie 1.6 eV above the saddle.", "r²SCAN+rVV10": 0.26, "HSE06-D3(BJ)": 0.24, "rev-vdW-DF2": 0.21, "RPBE": 0.13, "ωB97M-V": 0.2}], "agreement": {"margin": 0.03, "all methods but RPBE": {"on_each_member's_sign": {"agree": 3, "disagree": 0}, "on_each_pair's_order": {"agree": 3, "disagree": 0}}, "all methods": {"on_each_member's_sign": {"agree": 3, "disagree": 0}, "on_each_pair's_order": {"agree": 2, "disagree": 1}}, "HSE06-D3(BJ) against r²SCAN+rVV10": {"on_each_member's_sign": {"agree": 3, "disagree": 0}, "on_each_pair's_order": {"agree": 3, "disagree": 0}, "mean_difference": -0.00667, "mean_absolute_difference_as_percent_of_the_mean_size": 2.6, "mean_absolute_difference_in_changes_between_members_as_percent_of_their_mean_size": 13.3}, "rev-vdW-DF2 against r²SCAN+rVV10": {"on_each_member's_sign": {"agree": 3, "disagree": 0}, "on_each_pair's_order": {"agree": 3, "disagree": 0}, "mean_difference": -0.02, "mean_absolute_difference_as_percent_of_the_mean_size": 10.4, "mean_absolute_difference_in_changes_between_members_as_percent_of_their_mean_size": 40.0}, "ωB97M-V against r²SCAN+rVV10": {"on_each_member's_sign": {"agree": 3, "disagree": 0}, "on_each_pair's_order": {"agree": 3, "disagree": 0}, "mean_difference": -0.04, "mean_absolute_difference_as_percent_of_the_mean_size": 18.2, "mean_absolute_difference_in_changes_between_members_as_percent_of_their_mean_size": 53.3}, "RPBE against r²SCAN+rVV10": {"on_each_member's_sign": {"agree": 3, "disagree": 0}, "on_each_pair's_order": {"agree": 2, "disagree": 1}, "mean_difference": -0.03, "mean_absolute_difference_as_percent_of_the_mean_size": 22.1, "mean_absolute_difference_in_changes_between_members_as_percent_of_their_mean_size": 106.7}}}, {"quantity": "the largest rise on the whole way from the reactants to the products, any desorption included, in eV", "methods_and_checks": ["A model of a step in thermal atomic layer etching. Materials and reagents are varied systematically, so this pair needn't be a known or workable etch. A star marks what is bound to the surface. Each gas is the one written molecule, though some would condense or form dimers, as those of Al and Ga do strongly. Plane-wave PAW DFT on slabs in the DFT code, with no zero-point terms. A learned potential proposed the structures, r²SCAN+rVV10 converged them, and any other method is a single point on those. This sort missed our check against the temperatures at which chlorosilanes begin to exchange Cl for F on fluoride powders, which tests only an order. Over 14 cases, the path's highest point over the free reagent in r²SCAN+rVV10 put 16 of 22 like pairs (73%) in the measured order, where the mark was 75% and chance gives 50%. No other reagent or sort of surface was tested. Si(CH₃)₄, which doesn't react, lay above SiCl₄ on 5 of the 5 fluorides that have both values, where the mark was 5 of 6. No single step's measured barrier was found. RPBE has no dispersion term, so can put a state that dispersion binds, as it does a large adsorbed molecule, far too high. The methods' agreement is therefore also counted without it. A search with twice the effort and another seed led DFT to a highest saddle or a product over 0.1 eV lower in 8 of 28 repeated cases (by up to 1.19 eV), and to another sort of outcome in 3. On bare oxides alone, it found a lower one in 4 of 7. "], "members": [{"member": "CH₃", "note": "F* + Al(CH₃)₃ → CH₃* + AlF(CH₃)₂. Al goes to a terminal F of the same Hf atom. The Al–F bond is already made at the path's start, and its forming may have a barrier. In r²SCAN+rVV10 this path's own products lie 1.5 eV above the saddle. In r²SCAN+rVV10 it is the leaving molecule's desorption (with any later settling of the surface), after the exchange, from the most strongly bound state that was found, into which no path was calculated. Along the path alone it's 1.96 eV.", "r²SCAN+rVV10": 2.2, "HSE06-D3(BJ)": 2.05, "rev-vdW-DF2": 1.77, "RPBE": 0.76, "ωB97M-V": 2.14}, {"member": "Cl", "note": "F* + AlCl₃ → Cl* + AlFCl₂. Al goes to a terminal F of the same Hf atom. In r²SCAN+rVV10 this path's own products lie 1.5 eV above the saddle. In r²SCAN+rVV10 it is the leaving molecule's desorption (with any later settling of the surface), after the exchange, from the most strongly bound state that a separate search found, into which no path was calculated. Along the path alone it's 2.04 eV.", "r²SCAN+rVV10": 2.22, "HSE06-D3(BJ)": 2.0, "rev-vdW-DF2": 1.7, "RPBE": 0.53, "ωB97M-V": 2.18}, {"member": "C₂H₅", "note": "F* + Al(C₂H₅)₃ → C₂H₅* + AlF(C₂H₅)₂. Al goes to a terminal F of the same Hf atom. The Al–F bond is already made at the path's start, and its forming may have a barrier. In r²SCAN+rVV10 this path's own products lie 1.6 eV above the saddle. It runs up to products 0.2 eV above their lowest form.", "r²SCAN+rVV10": 2.13, "HSE06-D3(BJ)": 1.97, "rev-vdW-DF2": 1.72, "RPBE": 0.5, "ωB97M-V": 2.13}], "agreement": {"margin": 0.03, "all methods but RPBE": {"on_each_member's_sign": {"agree": 3, "disagree": 0}, "on_each_pair's_order": {"agree": 0, "disagree": 1, "too_close_to_tell": 2}}, "all methods": {"on_each_member's_sign": {"agree": 3, "disagree": 0}, "on_each_pair's_order": {"agree": 0, "disagree": 1, "too_close_to_tell": 2}}, "HSE06-D3(BJ) against r²SCAN+rVV10": {"on_each_member's_sign": {"agree": 3, "disagree": 0}, "on_each_pair's_order": {"agree": 1, "disagree": 0, "too_close_to_tell": 2}, "mean_difference": -0.177, "mean_absolute_difference_as_percent_of_the_mean_size": 8.1, "mean_absolute_difference_in_changes_between_members_as_percent_of_their_mean_size": 77.8}, "rev-vdW-DF2 against r²SCAN+rVV10": {"on_each_member's_sign": {"agree": 3, "disagree": 0}, "on_each_pair's_order": {"agree": 1, "disagree": 0, "too_close_to_tell": 2}, "mean_difference": -0.453, "mean_absolute_difference_as_percent_of_the_mean_size": 20.8, "mean_absolute_difference_in_changes_between_members_as_percent_of_their_mean_size": 122.2}, "ωB97M-V against r²SCAN+rVV10": {"on_each_member's_sign": {"agree": 3, "disagree": 0}, "on_each_pair's_order": {"agree": 1, "disagree": 0, "too_close_to_tell": 2}, "mean_difference": -0.0333, "mean_absolute_difference_as_percent_of_the_mean_size": 1.5, "mean_absolute_difference_in_changes_between_members_as_percent_of_their_mean_size": 66.7}, "RPBE against r²SCAN+rVV10": {"on_each_member's_sign": {"agree": 3, "disagree": 0}, "on_each_pair's_order": {"agree": 1, "disagree": 0, "too_close_to_tell": 2}, "mean_difference": -1.59, "mean_absolute_difference_as_percent_of_the_mean_size": 72.7, "mean_absolute_difference_in_changes_between_members_as_percent_of_their_mean_size": 277.8}}}, {"quantity": "the saddle's energy from the gas, in eV", "methods_and_checks": ["A model of a step in thermal atomic layer etching. Materials and reagents are varied systematically, so this pair needn't be a known or workable etch. A star marks what is bound to the surface. Each gas is the one written molecule, though some would condense or form dimers, as those of Al and Ga do strongly. Plane-wave PAW DFT on slabs in the DFT code, with no zero-point terms. A learned potential proposed the structures, r²SCAN+rVV10 converged them, and any other method is a single point on those. This sort missed our check against the temperatures at which chlorosilanes begin to exchange Cl for F on fluoride powders, which tests only an order. Over 14 cases, the path's highest point over the free reagent in r²SCAN+rVV10 put 16 of 22 like pairs (73%) in the measured order, where the mark was 75% and chance gives 50%. No other reagent or sort of surface was tested. Si(CH₃)₄, which doesn't react, lay above SiCl₄ on 5 of the 5 fluorides that have both values, where the mark was 5 of 6. No single step's measured barrier was found. RPBE has no dispersion term, so can put a state that dispersion binds, as it does a large adsorbed molecule, far too high. The methods' agreement is therefore also counted without it. A search with twice the effort and another seed led DFT to a highest saddle or a product over 0.1 eV lower in 8 of 28 repeated cases (by up to 1.19 eV), and to another sort of outcome in 3. On bare oxides alone, it found a lower one in 4 of 7. "], "members": [{"member": "CH₃", "note": "F* + Al(CH₃)₃ → CH₃* + AlF(CH₃)₂. Al goes to a terminal F of the same Hf atom. The Al–F bond is already made at the path's start, and its forming may have a barrier. In r²SCAN+rVV10 this path's own products lie 1.5 eV above the saddle.", "r²SCAN+rVV10": -1.33, "HSE06-D3(BJ)": -1.23, "rev-vdW-DF2": -1.0, "RPBE": 0.05, "ωB97M-V": -1.35}, {"member": "Cl", "note": "F* + AlCl₃ → Cl* + AlFCl₂. Al goes to a terminal F of the same Hf atom. In r²SCAN+rVV10 this path's own products lie 1.5 eV above the saddle.", "r²SCAN+rVV10": -1.47, "HSE06-D3(BJ)": -1.38, "rev-vdW-DF2": -1.08, "RPBE": -0.05, "ωB97M-V": -1.45}, {"member": "C₂H₅", "note": "F* + Al(C₂H₅)₃ → C₂H₅* + AlF(C₂H₅)₂. Al goes to a terminal F of the same Hf atom. The Al–F bond is already made at the path's start, and its forming may have a barrier. In r²SCAN+rVV10 this path's own products lie 1.6 eV above the saddle.", "r²SCAN+rVV10": -1.52, "HSE06-D3(BJ)": -1.4, "rev-vdW-DF2": -1.12, "RPBE": 0.34, "ωB97M-V": -1.55}], "agreement": {"margin": 0.03, "all methods but RPBE": {"on_each_member's_sign": {"agree": 3, "disagree": 0}, "on_each_pair's_order": {"agree": 2, "disagree": 0, "too_close_to_tell": 1}}, "all methods": {"on_each_member's_sign": {"agree": 1, "disagree": 2}, "on_each_pair's_order": {"agree": 1, "disagree": 2}}, "HSE06-D3(BJ) against r²SCAN+rVV10": {"on_each_member's_sign": {"agree": 3, "disagree": 0}, "on_each_pair's_order": {"agree": 2, "disagree": 0, "too_close_to_tell": 1}, "mean_difference": 0.103, "mean_absolute_difference_as_percent_of_the_mean_size": 7.2, "mean_absolute_difference_in_changes_between_members_as_percent_of_their_mean_size": 15.8}, "rev-vdW-DF2 against r²SCAN+rVV10": {"on_each_member's_sign": {"agree": 3, "disagree": 0}, "on_each_pair's_order": {"agree": 3, "disagree": 0}, "mean_difference": 0.373, "mean_absolute_difference_as_percent_of_the_mean_size": 25.9, "mean_absolute_difference_in_changes_between_members_as_percent_of_their_mean_size": 36.8}, "ωB97M-V against r²SCAN+rVV10": {"on_each_member's_sign": {"agree": 3, "disagree": 0}, "on_each_pair's_order": {"agree": 3, "disagree": 0}, "mean_difference": -0.01, "mean_absolute_difference_as_percent_of_the_mean_size": 1.6, "mean_absolute_difference_in_changes_between_members_as_percent_of_their_mean_size": 26.3}, "RPBE against r²SCAN+rVV10": {"on_each_member's_sign": {"agree": 1, "disagree": 2}, "on_each_pair's_order": {"agree": 1, "disagree": 2}, "mean_difference": 1.55, "mean_absolute_difference_as_percent_of_the_mean_size": 107.9, "mean_absolute_difference_in_changes_between_members_as_percent_of_their_mean_size": 252.6}}}, {"quantity": "the adsorption energy, in eV", "methods_and_checks": ["A model of a step in thermal atomic layer etching. Materials and reagents are varied systematically, so this pair needn't be a known or workable etch. A star marks what is bound to the surface. Each gas is the one written molecule, though some would condense or form dimers, as those of Al and Ga do strongly. Plane-wave PAW DFT on slabs in the DFT code, with no zero-point terms. A learned potential proposed the structures, r²SCAN+rVV10 converged them, and any other method is a single point on those. This sort missed our check against the temperatures at which chlorosilanes begin to exchange Cl for F on fluoride powders, which tests only an order. Over 14 cases, the path's highest point over the free reagent in r²SCAN+rVV10 put 16 of 22 like pairs (73%) in the measured order, where the mark was 75% and chance gives 50%. No other reagent or sort of surface was tested. Si(CH₃)₄, which doesn't react, lay above SiCl₄ on 5 of the 5 fluorides that have both values, where the mark was 5 of 6. No single step's measured barrier was found. RPBE has no dispersion term, so can put a state that dispersion binds, as it does a large adsorbed molecule, far too high. The methods' agreement is therefore also counted without it. A search with twice the effort and another seed led DFT to a highest saddle or a product over 0.1 eV lower in 8 of 28 repeated cases (by up to 1.19 eV), and to another sort of outcome in 3. On bare oxides alone, it found a lower one in 4 of 7. "], "members": [{"member": "CH₃", "note": "F* + Al(CH₃)₃ → CH₃* + AlF(CH₃)₂. The gas is bound as an adduct, by its Al to the surface's F.", "r²SCAN+rVV10": -1.51, "HSE06-D3(BJ)": -1.41, "rev-vdW-DF2": -1.15, "RPBE": -0.16, "ωB97M-V": -1.46}, {"member": "Cl", "note": "F* + AlCl₃ → Cl* + AlFCl₂. The gas is bound as an adduct, by its Al to the surface's F.", "r²SCAN+rVV10": -1.8, "HSE06-D3(BJ)": -1.71, "rev-vdW-DF2": -1.42, "RPBE": -0.39, "ωB97M-V": -1.79}, {"member": "C₂H₅", "note": "F* + Al(C₂H₅)₃ → C₂H₅* + AlF(C₂H₅)₂. The gas is bound as an adduct, by its Al to the surface's F.", "r²SCAN+rVV10": -1.78, "HSE06-D3(BJ)": -1.64, "rev-vdW-DF2": -1.34, "RPBE": 0.21, "ωB97M-V": -1.75}], "agreement": {"margin": 0.03, "all methods but RPBE": {"on_each_member's_sign": {"agree": 3, "disagree": 0}, "on_each_pair's_order": {"agree": 2, "disagree": 0, "too_close_to_tell": 1}}, "all methods": {"on_each_member's_sign": {"agree": 2, "disagree": 1}, "on_each_pair's_order": {"agree": 1, "disagree": 1, "too_close_to_tell": 1}}, "HSE06-D3(BJ) against r²SCAN+rVV10": {"on_each_member's_sign": {"agree": 3, "disagree": 0}, "on_each_pair's_order": {"agree": 2, "disagree": 0, "too_close_to_tell": 1}, "mean_difference": 0.11, "mean_absolute_difference_as_percent_of_the_mean_size": 6.5, "mean_absolute_difference_in_changes_between_members_as_percent_of_their_mean_size": 17.2}, "rev-vdW-DF2 against r²SCAN+rVV10": {"on_each_member's_sign": {"agree": 3, "disagree": 0}, "on_each_pair's_order": {"agree": 2, "disagree": 0, "too_close_to_tell": 1}, "mean_difference": 0.393, "mean_absolute_difference_as_percent_of_the_mean_size": 23.2, "mean_absolute_difference_in_changes_between_members_as_percent_of_their_mean_size": 27.6}, "ωB97M-V against r²SCAN+rVV10": {"on_each_member's_sign": {"agree": 3, "disagree": 0}, "on_each_pair's_order": {"agree": 2, "disagree": 0, "too_close_to_tell": 1}, "mean_difference": 0.03, "mean_absolute_difference_as_percent_of_the_mean_size": 1.8, "mean_absolute_difference_in_changes_between_members_as_percent_of_their_mean_size": 13.8}, "RPBE against r²SCAN+rVV10": {"on_each_member's_sign": {"agree": 2, "disagree": 1}, "on_each_pair's_order": {"agree": 1, "disagree": 1, "too_close_to_tell": 1}, "mean_difference": 1.58, "mean_absolute_difference_as_percent_of_the_mean_size": 93.3, "mean_absolute_difference_in_changes_between_members_as_percent_of_their_mean_size": 220.7}}}, {"quantity": "the reaction energy, in eV", "methods_and_checks": ["A model of a step in thermal atomic layer etching. Materials and reagents are varied systematically, so this pair needn't be a known or workable etch. A star marks what is bound to the surface. Each gas is the one written molecule, though some would condense or form dimers, as those of Al and Ga do strongly. Plane-wave PAW DFT on slabs in the DFT code, with no zero-point terms. A learned potential proposed the structures, r²SCAN+rVV10 converged them, and any other method is a single point on those. This sort missed our check against the temperatures at which chlorosilanes begin to exchange Cl for F on fluoride powders, which tests only an order. Over 14 cases, the path's highest point over the free reagent in r²SCAN+rVV10 put 16 of 22 like pairs (73%) in the measured order, where the mark was 75% and chance gives 50%. No other reagent or sort of surface was tested. Si(CH₃)₄, which doesn't react, lay above SiCl₄ on 5 of the 5 fluorides that have both values, where the mark was 5 of 6. No single step's measured barrier was found. RPBE has no dispersion term, so can put a state that dispersion binds, as it does a large adsorbed molecule, far too high. The methods' agreement is therefore also counted without it. A search with twice the effort and another seed led DFT to a highest saddle or a product over 0.1 eV lower in 8 of 28 repeated cases (by up to 1.19 eV), and to another sort of outcome in 3. On bare oxides alone, it found a lower one in 4 of 7. "], "members": [{"member": "CH₃", "note": "F* + Al(CH₃)₃ → CH₃* + AlF(CH₃)₂.", "r²SCAN+rVV10": 0.18, "HSE06-D3(BJ)": 0.15, "rev-vdW-DF2": 0.2, "RPBE": 0.33, "ωB97M-V": 0.14}, {"member": "Cl", "note": "F* + AlCl₃ → Cl* + AlFCl₂.", "r²SCAN+rVV10": 0.0, "HSE06-D3(BJ)": -0.01, "rev-vdW-DF2": 0.01, "RPBE": 0.14, "ωB97M-V": 0.0}, {"member": "C₂H₅", "note": "F* + Al(C₂H₅)₃ → C₂H₅* + AlF(C₂H₅)₂. The surface after is in the lowest form that was found with the ligand on that atom, and not the path's own. r²SCAN+rVV10 chose that product, and in RPBE the path's own is lower.", "r²SCAN+rVV10": -0.08, "rev-vdW-DF2": 0.03, "RPBE": 0.46, "HSE06-D3(BJ)": -0.04, "ωB97M-V": -0.06}], "agreement": {"margin": 0.03, "all methods but RPBE": {"on_each_member's_sign": {"agree": 1, "disagree": 0, "too_close_to_tell": 2}, "on_each_pair's_order": {"agree": 2, "disagree": 0, "too_close_to_tell": 1}}, "all methods": {"on_each_member's_sign": {"agree": 1, "disagree": 1, "too_close_to_tell": 1}, "on_each_pair's_order": {"agree": 1, "disagree": 2}}, "HSE06-D3(BJ) against r²SCAN+rVV10": {"on_each_member's_sign": {"agree": 2, "disagree": 0, "too_close_to_tell": 1}, "on_each_pair's_order": {"agree": 2, "disagree": 0, "too_close_to_tell": 1}, "mean_difference": 0.0, "mean_absolute_difference_as_percent_of_the_mean_size": 30.8, "mean_absolute_difference_in_changes_between_members_as_percent_of_their_mean_size": 26.9}, "rev-vdW-DF2 against r²SCAN+rVV10": {"on_each_member's_sign": {"agree": 1, "disagree": 0, "too_close_to_tell": 2}, "on_each_pair's_order": {"agree": 2, "disagree": 0, "too_close_to_tell": 1}, "mean_difference": 0.0467, "mean_absolute_difference_as_percent_of_the_mean_size": 53.8, "mean_absolute_difference_in_changes_between_members_as_percent_of_their_mean_size": 38.5}, "ωB97M-V against r²SCAN+rVV10": {"on_each_member's_sign": {"agree": 2, "disagree": 0, "too_close_to_tell": 1}, "on_each_pair's_order": {"agree": 3, "disagree": 0}, "mean_difference": -0.00667, "mean_absolute_difference_as_percent_of_the_mean_size": 23.1, "mean_absolute_difference_in_changes_between_members_as_percent_of_their_mean_size": 23.1}, "RPBE against r²SCAN+rVV10": {"on_each_member's_sign": {"agree": 1, "disagree": 1, "too_close_to_tell": 1}, "on_each_pair's_order": {"agree": 1, "disagree": 2}, "mean_difference": 0.277, "mean_absolute_difference_as_percent_of_the_mean_size": 319.2, "mean_absolute_difference_in_changes_between_members_as_percent_of_their_mean_size": 153.8}}}]}